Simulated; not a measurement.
{"formula": "Rb7O2BrCl2", "space_group": "Imm2", "property": "spin–orbit splittings at the band edges", "method": {"name": "r²SCAN with spin–orbit coupling", "program": "dft", "known_error": "In our tests on 11 semiconductors with no atom heavier than tellurium, r²SCAN's split-off energies were typically 5% under the measured ones (in Carrier and Wei, arXiv:cond-mat/0403409), while its gaps are usually too narrow, and its spin splittings have had only one test against measurement (Sakano et al., arXiv:1205.3005)."}, "notes": ["The bands, and so the gap, were made self-consistent with spin–orbit coupling, with no atom moved.", "Coordinates of k are in the reciprocal axes of the conventional cell.", "The remaining notes are on the crystal's structure and ground state.", "The gap in r²SCAN+rVV10 is typically 20 to 30% too narrow, by our tests."], "values": {"r²SCAN_gap_without_the_coupling_eV": 1.24, "r²SCAN_gap_with_the_coupling_eV": 1.24, "valence_top_at": "zone-boundary point k = (0.5, 0.5, 0)", "conduction_bottom_at": "Γ", "valence_spin_splitting_meV": 0, "valence_spin_splitting_coefficient_α_eV_Å": "under 0.05", "conduction_spin_splitting_meV": 0, "conduction_spin_splitting_coefficient_α_eV_Å": "under 0.05"}, "structure": {"cell": {"a": 4.736, "b": 25.782, "c": 6.647}, "sites": [["Rb", "2a", 0, 0, 0], ["Rb", "4d", 0, 0.0896, 0.4619], ["Rb", "4d", 0, 0.2087, 0.1315], ["Rb", "4d", 0, 0.3803, 0.3972], ["O", "4d", 0, 0.1045, 0.0837], ["Br", "2b", 0, 0.5, 0.1073], ["Cl", "4d", 0, 0.2065, 0.632]], "relaxed_in": "r²SCAN+rVV10", "starting_structure": "a calculated one from the Alexandria database"}, "ground_state": {"method": "r²SCAN+rVV10", "program": "dft", "energy_above_hull_meV_per_atom": 78, "magnetic_order": "none"}, "notes_on_the_results": {"notes": ["Without the coupling, neither edge is a threefold level that lies clear of the other bands, so no split-off energy is given.", "Spins at the valence edge: the band's two branches lie within 1 meV of each other. Near the zone-boundary point k = (0.5, 0.5, 0) they have no splitting that is linear in k, or one with a coefficient under 0.05 eV Å. The fit gives about 0.007, which is too small to be resolved here.", "Spins at the conduction edge: the band's two branches lie within 1 meV of each other. Near Γ they have no splitting that is linear in k, or one with a coefficient under 0.05 eV Å."]}, "run_times": {"this_property": ["r²SCAN single point, 2 runs (12 atoms): 14 s (25 k-points) and 29 s (96 k-points) on 4 vCPUs (Intel Xeon).", "r²SCAN single point with band energies (12 atoms, 25 k-points, bands at 59 k-points): 16 s on 16 vCPUs (Intel Xeon).", "r²SCAN single point with band energies, 2 runs (12 atoms, 25 k-points): 23 s (bands at 26 k-points) and 23 s (bands at 17 k-points) on 4 vCPUs (Intel Xeon).", "r²SCAN+SOC single point with band energies (12 atoms, 25 k-points, with a search for the band edges over many further k-points): 44 s on 16 vCPUs (Intel Xeon).", "Together these used 22 vCPU-minutes."]}}